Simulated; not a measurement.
{"reaction": "[Cu(H₂O)₄]⁺ + C₆H₁₈N₄ ⇌ [Cu(C₆H₁₈N₄)]⁺ + 4 H₂O", "what": "Binding of C₆H₁₈N₄, to give Cu(I) with 1 × triethylenetetramine, at a net charge of +1", "ligand": {"name": "triethylenetetramine", "as_a_neutral_molecule": "C₆H₁₈N₄", "SMILES_without_its_movable_protons,_and_with_its_donors_numbered": "[NH2:1]CC[NH:2]CC[NH:3]CC[NH2:4]"}, "about": "An equilibrium in water at 25 °C and infinite dilution, of the sort that decides what wet etches, cleans and polishes dissolve and keep in solution. A complex here has one central atom, and is given in its lowest form found, with whatever number of bound waters that has. Ions and ligands are crossed to fill series, so many of these species would really precipitate, polymerise or react further, or form too slowly to be seen, and none of that is considered.", "series": ["Binding of C₆H₁₈N₄, to give M(I) with 1 × triethylenetetramine, at a net charge of +1", "Binding of L, with a charge of 0, to give Cu(I) with 1 × L, at a net charge of +1", "Binding of C₆H₁₈N₄, to give Cu(I) with n × triethylenetetramine, at a net charge of +1"], "method": {"solvent": "There are two models of the water, both inside a continuum. The fuller one gives each solute 12 explicit outer waters, beyond any that are bound to its centre. The other has no outer waters. The continuum has no hydrogen bonds, and hydrates small or highly charged ions too weakly, so without outer waters a reaction that neutralises charge is often too favourable by many powers of ten.", "structures": "The learned potential OrbMol-v2, with a cheap continuum and corrections from DFT, searched the number of bound waters, the donors, the protons' places, the shape and the conformation. The lowest forms were then relaxed in B3LYP-D4 by PySCF, in C-PCM water with SMD's radii, with def2-SVP on H to F, def2-TZVP on heavier atoms (less the main groups' f functions), and diffuse functions on N, chalcogens and halogens. They were ranked by their free energy in ωB97M-V, the main method, less 8 kJ/mol for each bound water, which is our estimate of its gain from outer waters. The lowest was given outer waters, as were any close second and any likely form with one or two more bound waters, which may last only among outer ones. The lowest of those was then taken, by that method and the potential's vibrations, or by DFT's own where those were in doubt. It's used in every method. The model with no outer waters uses the form from which that cluster was begun, which needn't be its own lowest. Except under its clusters, a species is described below as it is with no outer waters.", "outer_waters": "The learned potential searched about 250 arrangements of the outer waters on that form, and B3LYP-D4 relaxed the whole of the likeliest cluster in which the solute keeps its protons and ligands. Its vibrations are from one-sided differences of DFT's forces, less the potential's estimate of their anharmonic error. A solute X has the chemical potential of X(H₂O)₁₂, less that of (H₂O)₁₂ at a twelfth of the liquid's concentration. One minimum so stands for the liquid's many arrangements. Bound waters may come off as it relaxes, which leaves more than 12 outer ones, and those further ones are subtracted at water's own chemical potential. The solute's conformation isn't searched again among the waters, so it may keep an inner hydrogen bond that they would really open. A free ligand, or an ion with only water's ligands, usually has the mean of two or three independent searches. Any CCSD(T) value with outer waters is ωB97M-V's, plus what CCSD(T) changes in the reaction without them, in which each proton is for this counted as H₃O⁺ less H₂O. There is none if a species has another form among the waters.", "free_energies": "All methods share the terms for nuclear motion: a rigid rotor with B3LYP-D4's unscaled harmonic vibrations, from differences of its forces, with Grimme's free-rotor entropy for modes under about 100 cm⁻¹. Small imaginary wavenumbers, which waters' nearly free turns often give, count as real. The terms include the spin's multiplicity and the symmetry number, which for a complex and its clusters is that of its donors on the nearest ideal polyhedron, halved if it's chiral and its ligand isn't. A linear complex has the whole molecule's, if that is larger. Other forms, conformers and orbital degeneracy aren't counted. Solutes are at 1 mol/L, and water is the pure liquid.", "energies": "Final energies are single points by PySCF, in the def2-TZVPD basis with density fitting, in SMD's continuum of water at 25 °C, with SMD18's radii for Br and I and at least 2 Å for each metal. Elements past Kr have def2's scalar-relativistic core potentials, and there is no other relativity, no spin–orbit coupling and no counterpoise correction. The second continuum is C-PCM, with 1.2 times the van der Waals radii (1.32 Å for H, and at least 2.4 Å for metals) and no surface tensions. The values in a vacuum are on the same structures. There most ions with two or more negative charges don't bind their last electrons, which only the basis holds in. CCSD(T) is a composite estimate of its basis limit in a vacuum, with ωB97M-V's solvation energy added: Hartree–Fock in quadruple zeta, MP2's correlation extrapolated from triple and quadruple zeta (both by PySCF), and Psi4's DLPNO-CCSD(T) less its local MP2 in triple zeta, with its normal cut-offs, but for a tight one on pairs and looser ones on triples. The bases are jun-cc-pV(n+d)Z for H, B to F and Al to Cl, cc-pwCVnZ for the d block, and aug-cc-pwCVnZ less its highest diffuse shell for the heavier p block, with core potentials from Cu on. The d block's outer cores and the heavier p block's d shells are correlated, and other cores are frozen. On 14 small reactions of ours, the local approximation was 0.014 eV (0.6% of their mean size) from canonical CCSD(T) on average, and at most 0.04 eV (3%), and bound every complex a little too weakly.", "water": "With outer waters, a water molecule's chemical potential is the step from (H₂O)₁₂ to (H₂O)₁₃, by the means of about 16 searches of each. Without them, it's that of one molecule in the continuum, at 55.34 mol/L.", "properties": "Charges, spins and Wiberg's bond orders are of ωB97M-V's orbitals in SMD, in intrinsic atomic orbitals that are built on the free atoms' Hartree–Fock orbitals. The frontier levels are that calculation's too, where the lowest empty one is often a diffuse state, and the dipole is about the centre of mass.", "tests": "Of 464 species that were searched again with twice the starts, 13 came out over 14 kJ/mol lower with outer waters, which is 2.5 powers of ten in a constant, and 13 as much higher. The largest fall was 25 kJ/mol. Of 925 searches of outer waters on ions that had several, 1 ended over 25 kJ/mol above their middle one, or the lower of two. Such a stray is left out, but wouldn't be noticed in a complex with a ligand, which nearly always has only one. In 189 reactions with no outer waters, ωB97M-V/def2-QZVPPD was 2.9 kJ/mol from the main method on average (4.2% of their free energies' mean size). In 189 reactions with no outer waters, ωB97M-V by Psi4 was 0.9 kJ/mol from the main method on average (1.3% of their free energies' mean size).", "runs": "The runs below include those on rival forms, whose warnings needn't apply to the forms that are used."}, "results": [{"model": "with 12 outer waters", "equation": "[Cu(H₂O)₄]⁺ + C₆H₁₈N₄ ⇌ [Cu(C₆H₁₈N₄)]⁺ + 4 H₂O", "known_error": "Against 553 binding constants that were measured, or follow from measured constants, ωB97M-V's values with 12 outer waters were 2.5 powers of ten off on average (50% of their mean size), with a mean error of +1.8. The other methods' average misses were: PBE0-D3(BJ) 3.3, r²SCAN-D4 2.9, CCSD(T) 2.5 (on 131). Between like-charged cases that differ only in the ion or the ligand, the 2741 changes were off by 67% of their measured mean size, and 92% of the 1754 of a power of ten or more had the right sign. Within one oxidation state, the 2708 changes were off by 67% of their measured mean size, and 92% of the 1736 of a power of ten or more had the right sign. The check of ωB97M-V, whose marks were 2 powers of ten, 50% and 85%, was missed. For the 80 with a ligand that we class, like this one, as binding by three or more donors, the mean error was +6.2, with a standard deviation of 4.0. For the 8 with this case's charges, the mean error was +0.3, with a standard deviation of 1.5. For the 5 with this ion, the mean error was −1.1, with a standard deviation of 1.3. For the 3 with this ligand, the mean error was +5.8.", "scatter": "Independent searches of one solute's outer waters scatter by about 6 kJ/mol, which here is a standard deviation of about 1.4 in the value.", "log₁₀ K of binding": {"ωB97M-V": 14.4, "PBE0-D3(BJ)": 15.3, "r²SCAN-D4": 16.4, "CCSD(T)": 17.4}, "agreement": "The 4 methods agree in sign, and span 3.0, or 21% of ωB97M-V's value. They share the structures and the model of the water, whose errors aren't in that spread."}, {"model": "with no outer waters", "equation": "[Cu(H₂O)₄]⁺ + C₆H₁₈N₄ ⇌ [Cu(C₆H₁₈N₄)]⁺ + 4 H₂O", "known_error": "Against 553 binding constants that were measured, or follow from measured constants, ωB97M-V's values with no outer waters were 9.3 powers of ten off on average (185% of their mean size), with a mean error of +9.3. The other methods' average misses were: PBE0-D3(BJ) 10.0, r²SCAN-D4 10.1, LC-ωPBE-D3(BJ) 10.4, CCSD(T) 9.1 (on 188). Between like-charged cases that differ only in the ion or the ligand, the 2741 changes were off by 121% of their measured mean size, and 93% of the 1754 of a power of ten or more had the right sign. Within one oxidation state, the 2708 changes were off by 120% of their measured mean size, and 93% of the 1736 of a power of ten or more had the right sign. The check of ωB97M-V, whose marks were 2 powers of ten, 50% and 85%, was missed. For the 80 with a ligand that we class, like this one, as binding by three or more donors, the mean error was +16.8, with a standard deviation of 9.9. For the 8 with this case's charges, the mean error was +3.2, with a standard deviation of 1.3. For the 5 with this ion, the mean error was +1.9, with a standard deviation of 2.8. For the 3 with this ligand, the mean error was +14.2.", "log₁₀ K of binding": {"ωB97M-V": 22.8, "PBE0-D3(BJ)": 24.4, "r²SCAN-D4": 25.0, "LC-ωPBE-D3(BJ)": 27.6, "CCSD(T)": 25.7}, "agreement": "The 5 methods agree in sign, and span 4.8, or 21% of ωB97M-V's value. They share the structures and the model of the water, whose errors aren't in that spread.", "in_another_continuum": {"ωB97M-V in C-PCM": 26.5}}], "free_energy's_parts_kJ_per_mol": {"ωB97M-V energy in a vacuum": -130.9, "ωB97M-V SMD solvation": 34.8, "B3LYP-D4 nuclear motion, with spin and symmetry": -33.8, "total with no outer waters": -129.9, "ωB97M-V change to the model with outer waters": 47.4, "total with 12 outer waters": -82.5}, "species": [{"species": "[Cu(H₂O)₄]⁺", "spin": "singlet", "coordination_number": 4, "shape": "tetrahedral", "bonds_to_the_centre": [{"donor": "H₂O", "B3LYP-D4_lengths_Å": [2.13, 2.135, 2.158, 2.171], "ωB97M-V_bond_orders": [0.12, 0.11, 0.1, 0.1]}], "ωB97M-V_charges_e": {"Cu": 0.76, "H₂O, on average": 0.06}, "most_positive_proton": {"on": "O", "ωB97M-V_charge_e": 0.43, "B3LYP-D4_bond_length_Å": 0.97}, "ωB97M-V_levels_eV": {"highest filled": -8.526, "lowest empty": 0.333}, "ωB97M-V_dipole_D": 4.19, "ωB97M-V_SMD_solvation_energy_kJ_per_mol": -285.2, "CCSD_T1_diagnostic": 0.0129, "B3LYP-D4_zero_point_energy_kJ_per_mol": 247.7, "B3LYP-D4_symmetric_stretch_of_the_bonds_to_the_centre_cm⁻¹": 277, "symmetry_number": 12, "searched": {"relaxations by the learned potential": 264, "constitutions ranked by DFT": 9, "forms that DFT began to relax": 6}, "other_forms": [{"form": "[Cu(H₂O)₃]⁺", "spin": "singlet", "shape": "T-shaped", "donors": {"H₂O": 3}, "free_energy_above_it_with_no_outer_waters_kJ_per_mol": {"ωB97M-V": -3.2, "PBE0-D3(BJ)": -3.8, "r²SCAN-D4": -4.4, "LC-ωPBE-D3(BJ)": -6.5}}, {"form": "[Cu(H₂O)₂]⁺", "spin": "singlet", "shape": "linear", "donors": {"H₂O": 2}, "free_energy_above_it_with_no_outer_waters_kJ_per_mol": {"ωB97M-V": -0.9, "PBE0-D3(BJ)": -2.3, "r²SCAN-D4": 0.8, "LC-ωPBE-D3(BJ)": -6.2}}], "forms_compared_with_outer_waters": {"about": "Each is from its own search, and as DFT left it. Their free energies are by ωB97M-V and the learned potential's vibrations, and are unsure by about 10 kJ/mol. ", "forms": [{"form": "[Cu(H₂O)₄]⁺", "spin": "singlet", "shape": "tetrahedral", "donors": {"H₂O": 4}, "free_energy_kJ_per_mol": 0}, {"form": "[Cu(H₂O)₃]⁺", "spin": "singlet", "shape": "trigonal planar", "donors": {"H₂O": 3}, "free_energy_kJ_per_mol": 6}]}, "its_clusters_with_outer_waters": [{"hydrogen_bonds_given_to_the_outer_waters": 8, "hydrogen_bonds_taken_from_them": 4, "ωB97M-V_charge_on_them_e": 0.31, "B3LYP-D4_bonds_to_the_centre_Å": {"H₂O": [2.062, 2.175, 2.176, 2.201]}, "ωB97M-V_chemical_potential_less_that_with_no_outer_waters_kJ_per_mol": -1.8}, {"hydrogen_bonds_given_to_the_outer_waters": 8, "hydrogen_bonds_taken_from_them": 4, "ωB97M-V_charge_on_them_e": 0.32, "B3LYP-D4_bonds_to_the_centre_Å": {"H₂O": [2.064, 2.183, 2.183, 2.208]}, "ωB97M-V_chemical_potential_less_that_with_no_outer_waters_kJ_per_mol": -3.8}]}, {"species": "C₆H₁₈N₄", "spin": "singlet", "most_positive_proton": {"on": "N", "ωB97M-V_charge_e": 0.29, "B3LYP-D4_bond_length_Å": 1.02}, "ωB97M-V_most_negative_donor's_charge_e": -0.72, "ωB97M-V_levels_eV": {"highest filled": -8.602, "lowest empty": 1.376}, "ωB97M-V_dipole_D": 4.63, "ωB97M-V_SMD_solvation_energy_kJ_per_mol": -67.5, "CCSD_T1_diagnostic": 0.0096, "B3LYP-D4_zero_point_energy_kJ_per_mol": 678.5, "symmetry_number": 1, "searched": {"relaxations by the learned potential": 220, "constitutions ranked by DFT": 1, "forms that DFT began to relax": 5}, "its_clusters_with_outer_waters": [{"hydrogen_bonds_given_to_the_outer_waters": 1, "hydrogen_bonds_taken_from_them": 4, "ωB97M-V_charge_on_them_e": -0.45, "ωB97M-V_chemical_potential_less_that_with_no_outer_waters_kJ_per_mol": 5.8}, {"hydrogen_bonds_given_to_the_outer_waters": 3, "hydrogen_bonds_taken_from_them": 4, "ωB97M-V_charge_on_them_e": -0.43, "ωB97M-V_chemical_potential_less_that_with_no_outer_waters_kJ_per_mol": 3.6}, {"hydrogen_bonds_given_to_the_outer_waters": 0, "hydrogen_bonds_taken_from_them": 4, "ωB97M-V_charge_on_them_e": -0.45, "ωB97M-V_chemical_potential_less_that_with_no_outer_waters_kJ_per_mol": 2.7}]}, {"species": "[Cu(C₆H₁₈N₄)]⁺", "spin": "singlet", "coordination_number": 4, "shape": "irregular, and nearest to tetrahedral", "bonds_to_the_centre": [{"donor": "amine N (like atom 1) of C₆H₁₈N₄", "B3LYP-D4_lengths_Å": [2.048, 2.048], "ωB97M-V_bond_orders": [0.2, 0.2]}, {"donor": "amine N (like atom 2) of C₆H₁₈N₄", "B3LYP-D4_lengths_Å": [2.29, 2.29], "ωB97M-V_bond_orders": [0.07, 0.07]}], "ωB97M-V_charges_e": {"Cu": 0.67, "C₆H₁₈N₄": 0.33}, "most_positive_proton": {"on": "N", "ωB97M-V_charge_e": 0.324, "B3LYP-D4_bond_length_Å": 1.022}, "ωB97M-V_levels_eV": {"highest filled": -7.781, "lowest empty": 0.948}, "ωB97M-V_dipole_D": 1.04, "ωB97M-V_SMD_solvation_energy_kJ_per_mol": -194.8, "CCSD_T1_diagnostic": 0.014, "B3LYP-D4_zero_point_energy_kJ_per_mol": 693.9, "symmetry_number": 1.0, "searched": {"relaxations by the learned potential": 264, "constitutions ranked by DFT": 32, "forms that DFT began to relax": 9}, "other_forms": [{"form": "[Cu(C₆H₁₈N₄)(H₂O)]⁺", "spin": "singlet", "shape": "tetrahedral", "donors": {"amine N (like atom 2) of C₆H₁₈N₄": 2, "amine N (like atom 1) of C₆H₁₈N₄": 1, "H₂O": 1}, "free_energy_above_it_with_no_outer_waters_kJ_per_mol": {"ωB97M-V": 35.0, "PBE0-D3(BJ)": 31.5, "r²SCAN-D4": 31.2, "LC-ωPBE-D3(BJ)": 39.0}}], "B3LYP-D4_harmonic_wavenumbers_cm⁻¹": "59 93 115 119 159 176 219 259 275 276 299 354 365 410 423 468 488 550 589 614 756 783 828 861 882 891 909 928 989 990 1019 1032 1050 1060 1072 1073 1111 1144 1154 1182 1221 1259 1275 1294 1303 1317 1320 1368 1380 1384 1395 1407 1412 1452 1452 1453 1456 1463 1465 1473 1483 1590 1590 2998 2998 3001 3012 3041 3042 3079 3080 3081 3094 3105 3106 3484 3484 3538 3538 3552 3552", "B3LYP-D4_atoms_Å": "Cu 0.000 0.000 0.000; N -0.668 0.490 -1.873; C 0.417 0.248 -2.848; C 1.754 0.755 -2.306; N 2.056 0.174 -0.995; C 2.585 -1.196 -1.017; C 2.337 -1.892 0.317; N 0.898 -2.027 0.576; C 0.523 -2.181 1.984; C 0.527 -0.837 2.714; N -0.334 0.141 2.016; H -0.932 1.478 -1.887; H -1.506 -0.024 -2.151; H 0.468 -0.836 -3.028; H 0.213 0.733 -3.817; H 2.543 0.544 -3.053; H 1.704 1.849 -2.185; H 2.703 0.779 -0.491; H 3.665 -1.215 -1.254; H 2.073 -1.758 -1.813; H 2.850 -2.872 0.328; H 2.785 -1.290 1.122; H 0.528 -2.807 0.033; H -0.493 -2.606 2.016; H 1.188 -2.881 2.524; H 1.547 -0.424 2.741; H 0.208 -0.992 3.758; H -1.317 -0.065 2.207; H -0.171 1.078 2.389", "its_clusters_with_outer_waters": [{"hydrogen_bonds_given_to_the_outer_waters": 1, "hydrogen_bonds_taken_from_them": 0, "ωB97M-V_charge_on_them_e": -0.04, "B3LYP-D4_bonds_to_the_centre_Å": {"amine N (like atom 1) of C₆H₁₈N₄": [2.029, 2.055], "amine N (like atom 2) of C₆H₁₈N₄": [2.214, 2.305]}, "ωB97M-V_chemical_potential_less_that_with_no_outer_waters_kJ_per_mol": 12.5}], "the_first_cluster's_B3LYP-D4_atoms_Å": "Cu 0.000 0.000 0.000; N -1.007 0.589 -1.691; C -0.145 0.286 -2.854; C 1.308 0.658 -2.555; N 1.774 0.011 -1.325; C 2.177 -1.394 -1.476; C 2.110 -2.121 -0.138; N 0.730 -2.154 0.376; C 0.617 -2.301 1.833; C 0.911 -0.983 2.547; N 0.058 0.105 2.026; H -1.201 1.593 -1.661; H -1.917 0.138 -1.800; H -0.228 -0.792 -3.057; H -0.482 0.819 -3.758; H 1.932 0.397 -3.430; H 1.382 1.747 -2.413; H 2.541 0.540 -0.905; H 3.197 -1.481 -1.894; H 1.496 -1.886 -2.187; H 2.524 -3.140 -0.244; H 2.744 -1.591 0.587; H 0.230 -2.917 -0.080; H -0.412 -2.618 2.060; H 1.297 -3.079 2.228; H 1.959 -0.692 2.384; H 0.773 -1.120 3.632; H -0.887 0.011 2.404; H 0.401 1.006 2.363; O -4.096 -1.197 -1.818; H -3.530 -1.576 -1.096; H -3.596 -1.334 -2.637; O -1.878 4.201 -0.111; H -2.283 4.255 -0.990; H -2.256 3.387 0.293; O 0.680 3.307 0.031; H -0.226 3.674 -0.134; H 0.574 2.341 -0.049; O -2.604 -2.138 0.258; H -2.913 -1.625 1.044; H -1.701 -1.810 0.102; O 3.102 3.809 -1.132; H 3.062 3.585 -2.074; H 2.174 3.709 -0.809; O 3.062 1.938 2.956; H 2.894 1.100 3.412; H 2.197 2.420 2.975; O -4.507 1.367 -1.010; H -4.327 1.971 -1.746; H -4.357 0.457 -1.377; O -2.708 1.728 0.938; H -1.907 1.269 0.616; H -3.388 1.591 0.219; O 0.788 3.445 2.799; H 0.747 3.460 1.815; H -0.112 3.159 3.078; O 3.971 1.535 0.316; H 3.622 1.675 1.225; H 3.729 2.347 -0.179; O -1.828 2.679 3.447; H -1.842 1.906 4.031; H -2.218 2.360 2.606; O -3.511 -0.584 2.347; H -3.253 0.294 1.987; H -3.018 -0.673 3.176"}], "run_times": ["a search by a learned potential (OrbMol-v2, with a cheap continuum), with single points by B3LYP-D4 in C-PCM water in PySCF, 2 runs (3 to 16 atoms): 18 to 95 s each on 8 vCPUs (AMD EPYC).", "relaxation of the likeliest forms by B3LYP-D4 in C-PCM water, in PySCF, 2 runs (3 to 13 atoms): 17 to 305 s each on 4 vCPUs (AMD EPYC).", "a search by a learned potential (OrbMol-v2, with a cheap continuum), with single points and forces by B3LYP-D4 in C-PCM water in PySCF (13 atoms): 83 s on 8 vCPUs (AMD EPYC).", "vibrations by B3LYP-D4 in C-PCM water, in PySCF, 4 runs (3 to 13 atoms): 5 to 208 s each on 4 vCPUs (AMD EPYC).", "def2-TZVPD single points in PySCF, in four functionals in SMD water, and in ωB97M-V also in C-PCM and a vacuum, 11 runs (3 to 29 atoms): 11 to 1,344 s each on 4 vCPUs (AMD EPYC, Intel Xeon).", "a search of outer waters by a learned potential (OrbMol-v2, with a cheap continuum), 8 runs (46 to 65 atoms): 643 to 1,874 s each on 32 vCPUs (AMD EPYC).", "relaxation with outer waters by B3LYP-D4 in C-PCM water, in PySCF, 8 runs (46 to 65 atoms): 387 to 1,310 s each on 16 vCPUs (AMD EPYC, Intel Xeon).", "def2-TZVPD single points in PySCF, in three functionals in SMD water, 4 runs (46 to 49 atoms): 637 to 1,025 s each on 16 vCPUs (AMD EPYC).", "vibrations with outer waters by B3LYP-D4 in C-PCM water, in PySCF, 16 runs (49 to 65 atoms): 1,102 to 2,731 s each on 32 vCPUs (AMD EPYC, Intel Xeon).", "a search by a learned potential (OrbMol-v2, with a cheap continuum), with single points by B3LYP-D4 in C-PCM water in PySCF (28 atoms): 224 s on 16 vCPUs (AMD EPYC).", "relaxation of the likeliest forms by B3LYP-D4 in C-PCM water, in PySCF, 2 runs (28 to 32 atoms): 279 to 829 s each on 8 vCPUs (AMD EPYC).", "vibrations by B3LYP-D4 in C-PCM water, in PySCF, 3 runs (28 to 32 atoms): 582 to 1,238 s each on 16 vCPUs (AMD EPYC, Intel Xeon).", "def2-TZVPD single points in PySCF, in three functionals in SMD water, 4 runs (64 to 65 atoms): 845 to 1,288 s each on 32 vCPUs (AMD EPYC, Intel Xeon).", "a search by a learned potential (OrbMol-v2, with a cheap continuum), with single points and forces by B3LYP-D4 in C-PCM water in PySCF (38 atoms): 1,026 s on 16 vCPUs (AMD EPYC).", "def2-TZVPD single points in PySCF, in four functionals in SMD water, and in ωB97M-V also in C-PCM and a vacuum (32 atoms): 680 s on 8 vCPUs (AMD EPYC)."]}